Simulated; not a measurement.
{"formula": "Rb6I2BrCl3", "space_group": "C2/m", "property": "effective masses", "method": {"name": "r²SCAN+rVV10 without spin–orbit coupling or phonons, as the bare bands' conductivity masses, averaged over each edge's carriers at 300 K", "program": "The DFT code and BoltzTraP2 26.3.1", "known_error": "In our tests against HSE06 with spin–orbit coupling, r²SCAN's mean masses were 8% off for the electrons of 12 semiconductors and 13% off for the holes of nine, which were mostly too light."}, "notes": ["A carrier's mass is the harmonic mean over directions.", "The distance to the next band is the least at one k-point, among the states within 0.1 eV of the edge.", "Spin–orbit coupling on its heavy atoms can change the masses markedly.", "Values are capped at 50 mₑ. A heavier mass is only rough, and the interpolation's noise can make it far too light.", "The remaining notes are on the crystal's structure and ground state.", "The gap of a halide in r²SCAN+rVV10 is typically 25 to 35% too narrow, by our tests.", "With spin–orbit coupling a gap in r²SCAN+rVV10 is usually too narrow, so it needn't be nearer the real one than the gap without."], "values": {"electron_mass_mₑ": 0.4, "electron_masses_by_direction_mₑ": {"at 21° from [10−1]": 0.39, "across that direction": 0.41}, "electron_density_of_states_mass_mₑ": 0.39, "effective_density_of_conduction_states_at_300_K_per_cm3": 6.2e+18, "conduction_bottom_at": "Γ", "distance_to_the_next_conduction_band_eV": 0.97, "hole_mass_mₑ": 2.8, "hole_masses_by_direction_mₑ": {"along b": 0.97, "at 6° from the normal to the ab plane": 39, "at 6° from a": "over 50"}, "hole_density_of_states_mass_mₑ": 4.7, "effective_density_of_valence_states_at_300_K_per_cm3": 2.5e+20, "valence_top_at": "Γ", "distance_to_the_next_valence_band_eV": 0.05}, "structure": {"cell": {"a": 21.12, "b": 4.835, "c": 9.699, "beta": 103.49}, "sites": [["Rb", "4i", 0.1592, 0, 0.6016], ["Rb", "4i", 0.1688, 0, 0.0646], ["Rb", "4i", 0.4934, 0, 0.253], ["I", "4i", 0.3333, 0, 0.6663], ["Br", "2a", 0, 0, 0], ["Cl", "2c", 0, 0, 0.5], ["Cl", "4i", 0.3325, 0, 0.1641]], "relaxed_in": "r²SCAN+rVV10", "starting_structure": "a calculated one from the Alexandria database"}, "ground_state": {"method": "r²SCAN+rVV10", "program": "dft", "energy_above_hull_meV_per_atom": 17, "magnetic_order": "none"}, "notes_on_the_results": {"notes": ["Holes, whose edge lies at Γ: 0.97 mₑ along b, 39.2 at 6° from the normal to the ab plane and 190 at 6° from a, with a harmonic mean of 2.83. Their density-of-states mass, with all bands and valleys, is 4.66 mₑ. At the edge's own wavevector, the next band lies 0.12 eV lower. Among the states within 0.1 eV of the edge, that vertical distance falls to about 0.05 eV."]}, "run_times": {"this_property": ["r²SCAN+rVV10 single point with band energies, 5 runs (12 atoms, 24 k-points): from 11 s (bands at 40 k-points) to 45 s (bands at 320 k-points) on 16 vCPUs (Intel Xeon), summing to 1.9 min.", "BoltzTraP2, band interpolation and Boltzmann transport (12 atoms, 6 bands, 320 irreducible k-points): 4 s on 4 vCPUs (AMD EPYC).", "Together these used 30 vCPU-minutes."]}}